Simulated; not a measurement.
{"formula": "Ca3Y3Ni4", "space_group": "Amm2", "property": "electric field gradients and quadrupole couplings", "method": {"name": "r²SCAN", "program": "our DFT code", "known_error": "In our tests on 74 crystals, 83 quadrupole couplings of various elements lay typically 10% from the measured ones, and within 25% four times in five, though small ones can be far off."}, "notes": ["The gradients are for atoms at rest. Vzz is the tensor's principal value of largest size. A coupling is the size of eQVzz/h, for the isotope's tabulated quadrupole moment Q (Stone, IAEA, INDC(NDS)-0833, 2021). A site's number counts its element's sites in the structure's order."], "caution": "Some of these results are doubtful; see the notes after them.", "structure": {"cell": {"a": 3.996, "b": 10.468, "c": 10.938}, "sites": [["Ca", "2a", 0, 0, 0], ["Ca", "4e", 0.5, 0.2462, 0.0886], ["Y", "2a", 0, 0, 0.6735], ["Y", "4d", 0, 0.1663, 0.3396], ["Ni", "2b", 0.5, 0, 0.2409], ["Ni", "2b", 0.5, 0, 0.4592], ["Ni", "4e", 0.5, 0.1157, 0.8267]], "relaxed_in": "r²SCAN", "starting_structure": "a guess, made by putting other elements into a known structure and scaling its cell"}, "values": {"sites": {"Ca1": {"Vzz_1e21_V_per_m2": 2.44, "asymmetry": 0.53, "Vzz_axis": "along b", "isotope": "43Ca", "quadrupole_coupling_size_MHz": 2.41, "highest_NQR_line_MHz": 0.501}, "Ca2": {"Vzz_1e21_V_per_m2": -1.65, "asymmetry": 0.92, "Vzz_axis": "at 42° to its shortest bond (to Ni)", "isotope": "43Ca", "quadrupole_coupling_size_MHz": 1.63, "highest_NQR_line_MHz": 0.318}, "Y1": {"Vzz_1e21_V_per_m2": 6.18, "asymmetry": 0.37}, "Y2": {"Vzz_1e21_V_per_m2": 6.97, "asymmetry": 0.22}, "Ni1": {"Vzz_1e21_V_per_m2": -3.74, "asymmetry": 0.18, "isotope": "61Ni", "quadrupole_coupling_size_MHz": 14.7, "highest_NQR_line_MHz": 7.37}, "Ni2": {"Vzz_1e21_V_per_m2": -2.3, "asymmetry": 0.16, "isotope": "61Ni", "quadrupole_coupling_size_MHz": 9.0, "highest_NQR_line_MHz": 4.52}, "Ni3": {"Vzz_1e21_V_per_m2": -1.63, "asymmetry": 0.88, "isotope": "61Ni", "quadrupole_coupling_size_MHz": 6.4, "highest_NQR_line_MHz": 3.59}}}, "ground_state": {"method": "r²SCAN", "program": "our DFT code", "energy_above_hull_meV_per_atom": 128, "magnetic_order": "none"}, "notes_on_the_results": {"notes": ["The gradient at Ni1, Ni2 and Ni3 is less sure than the known error says. In our repeats of gradients over 0.3 × 10²¹ V/m² that passed our other checks, our DFT code's and VASP's sizes differed by over a quarter at 17 of 48 sites of Ni and 12 of 44 of Ir, against 4% of all others.", "At Y1, Y2, Ni1, Ni2 and Ni3, a coarser mesh of k-points may change the gradient by up to a quarter, or by 0.04 × 10²¹ V/m² where it is small.", "Where the asymmetry is near 1, Vzz's sign and axis say little."]}, "run_times": {"this_property": ["Our DFT code, r²SCAN single point with electric field gradients, 2 runs (10 atoms): 18 s (768 k-points) and 62 s (1,782 k-points) on 16 vCPUs (AMD EPYC)."]}}